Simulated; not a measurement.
{"formula": "Sr2Ni4SnAs3", "space_group": "P-4m2", "property": "electric field gradients and quadrupole couplings", "method": {"name": "r²SCAN", "program": "our DFT code", "known_error": "In our tests on 74 crystals, 83 quadrupole couplings of various elements lay typically 10% from the measured ones, and within 25% four times in five, though small ones can be far off."}, "notes": ["The gradients are for atoms at rest. Vzz is the tensor's principal value of largest size. A coupling is the size of eQVzz/h, for the isotope's tabulated quadrupole moment Q (Stone, IAEA, INDC(NDS)-0833, 2021). A site's number counts its element's sites in the structure's order.", "Spin–orbit coupling is left out, which can move the gradients at and beside Sn. In our tests it moved some heavy elements' by next to nothing, and Bi's in Bi₂Se₃ by over half."], "caution": "Some of these results are doubtful; see the notes after them.", "values": {"sites": {"Sr": {"Vzz_1e21_V_per_m2": -2.05, "asymmetry": 0.92, "isotope": "87Sr", "quadrupole_coupling_size_MHz": 15.2, "highest_NQR_line_MHz": 2.34}, "Ni1": {"Vzz_1e21_V_per_m2": 0.88, "asymmetry": 0.0, "isotope": "61Ni", "quadrupole_coupling_size_MHz": 3.43, "highest_NQR_line_MHz": 1.71}, "Ni2": {"Vzz_1e21_V_per_m2": 0.08, "asymmetry": 0.0, "isotope": "61Ni", "quadrupole_coupling_size_MHz": 0.303, "highest_NQR_line_MHz": 0.151}, "Ni3": {"Vzz_1e21_V_per_m2": -2.42, "asymmetry": 0.12, "isotope": "61Ni", "quadrupole_coupling_size_MHz": 9.49, "highest_NQR_line_MHz": 4.76}, "Sn": {"Vzz_1e21_V_per_m2": -22.5, "asymmetry": 0.0}, "As1": {"Vzz_1e21_V_per_m2": -12.0, "asymmetry": 0.0, "Vzz_axis": "along c", "isotope": "75As", "quadrupole_coupling_size_MHz": 90.6, "highest_NQR_line_MHz": 45.3}, "As2": {"Vzz_1e21_V_per_m2": -1.52, "asymmetry": 0.99, "isotope": "75As", "quadrupole_coupling_size_MHz": 11.4, "highest_NQR_line_MHz": 6.57}}}, "structure": {"cell": {"a": 4.249, "c": 9.935}, "sites": [["Sr", "2g", 0, 0.5, 0.2378], ["Ni", "1a", 0, 0, 0], ["Ni", "1b", 0.5, 0.5, 0], ["Ni", "2g", 0, 0.5, 0.6358], ["Sn", "1c", 0.5, 0.5, 0.5], ["As", "1d", 0, 0, 0.5], ["As", "2g", 0, 0.5, 0.879]], "relaxed_in": "r²SCAN", "starting_structure": "a calculated one from the Alexandria database"}, "ground_state": {"method": "r²SCAN", "program": "our DFT code", "energy_above_hull_meV_per_atom": 79, "magnetic_order": "none"}, "notes_on_the_results": {"notes": ["By Löwdin's projections, As1's p orbital along the axis of Vzz holds 1.35 electrons, and the two across it 1.14 each on average; As2's p orbital along the axis of Vzz holds 1.31 electrons, and the two across it 1.29 each on average. These counts move charge from anions to cations, so they compare only between sites with like neighbours, and to about 0.03 electron. In our tests such counts followed large changes of a gradient, but not always those of about 10%.", "The gradient at Ni1, Ni2 and Ni3 is less sure than the known error says. In our repeats of gradients over 0.3 × 10²¹ V/m² that passed our other checks, our DFT code's and VASP's sizes differed by over a quarter at 17 of 48 sites of Ni and 12 of 44 of Ir, against 4% of all others.", "At Sr, Ni1, Ni2, Ni3 and Sn, a coarser mesh of k-points may change the gradient by up to a quarter, or by 0.04 × 10²¹ V/m² where it is small.", "Where the asymmetry is near 1, Vzz's sign and axis say little."]}, "run_times": {"this_property": ["Our DFT code, r²SCAN single point with electric field gradients (10 atoms, 2,250 k-points): 51 s on 16 vCPUs (Intel Xeon).", "Our DFT code, r²SCAN single point with electric field gradients (10 atoms, 1,024 k-points): 2.1 min on 4 vCPUs (Intel Xeon).", "Our DFT code, r²SCAN single point (10 atoms, 486 k-points): 1.8 min on 4 vCPUs (Intel Xeon).", "Together these used 29 vCPU-minutes."]}}